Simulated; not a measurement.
{"formula": "Cu2Sn3", "space_group": "P6_3/mmc", "property": "orbital make-up of the electronic states", "method": {"name": "r²SCAN, with Löwdin's projections of the states", "program": "our DFT code", "known_error": "In our tests on 61 crystals, our DFT code and VASP agreed within 0.05 eV on a centre and 1 point on a share nine times in ten, but another choice of orbitals often changes a share by 10 to 60% of itself, and typically moves a centre by 0.1 eV, or by 0.3 for an early metal's d and 0.7 for a metal's p."}, "notes": ["Our DFT code projects the states on free atoms' orbitals, made orthogonal by Löwdin's method, and our own script averages over energy, so counts and shares are approximate.", "A shell's centre is the mean energy of the middle 80% of its filled states, over all its element's atoms, and its marks are the means around their 10% and 90% points. Its count includes its share of the bonds, so a formally empty shell has one too.", "Energies are from the Fermi level, and states are counted down to −12 eV, or −17 for Sn 5s and Sn 5p. A shell may have gaps between its marks, so its centre is a mean and needn't be a level. Weight in a distant band can pull a mark far out, and the centre too.", "Densities of states are of both spins, and are converged to about 5%, except beside narrow peaks and in dips. Those at the Fermi level are averaged over about 0.1 eV, so beside a steep edge they take in its tail.", "The rest of the states lies in shells that aren't named, such as most elements' outer s, or in no orbital, as between the atoms. Most metals' empty p shells aren't projected on, so their neighbours' counts and shares take in part of that weight.", "These states are calculated without spin–orbit coupling, which would split Sn 5p.", "The remaining notes are on the crystal's structure and ground state.", "r²SCAN puts grey tin, the reference for Sn, about 0.1 eV per atom too far below white tin, the metal (against the real difference in Mehl et al., arXiv:2010.07168). So a metal's formation energy can be about 0.1 eV too high for each Sn atom, as our fit to measured intermetallics also finds, with a wide scatter. That changes its energy above the hull only where elemental Sn is a competing phase."], "structure": {"cell": {"a": 4.34, "c": 12.655}, "sites": [["Cu", "4f", "1/3", "2/3", 0.1506], ["Sn", "2b", 0, 0, 0.25], ["Sn", "4f", "1/3", "2/3", 0.5709]], "relaxed_in": "r²SCAN", "starting_structure": "a calculated one from the Alexandria database"}, "values": {"filled_shells": {"Cu 3d": {"electrons_per_atom": 9.7, "centre_eV": -3.6, "lower_mark_eV": -4.4, "upper_mark_eV": -2.7}, "Sn 5s": {"electrons_per_atom": 1.6, "centre_eV": -7.16, "lower_mark_eV": -10.2, "upper_mark_eV": -1.7}, "Sn 5p": {"electrons_per_atom": 2.7, "centre_eV": -3.54, "lower_mark_eV": -8.0, "upper_mark_eV": -0.7}}, "states_at_the_fermi_level_per_eV_per_atom": 0.39, "mean_states_per_eV_per_atom_in_ranges_from_the_fermi_level": {"−1.5 to 0 eV": 0.37, "−0.3 to 0 eV": 0.4, "0 to 0.3 eV": 0.37, "0 to 1.5 eV": 0.35}, "shares_at_the_fermi_level_percent": {"Sn 5p": 62, "Sn 5s": 16, "Cu 3d": 12, "the rest": 10}, "states_at_the_fermi_level_per_eV_per_atom_of_its_element": {"Cu 3d": 0.12, "Sn 5s": 0.11, "Sn 5p": 0.4}}, "ground_state": {"method": "r²SCAN", "program": "our DFT code", "energy_above_hull_meV_per_atom": 72, "magnetic_order": "none"}, "notes_on_the_results": {"notes": ["Within 1.5 eV of the Fermi level the density of states, per eV and atom and averaged over about 0.1 eV, is highest (0.43) at the lower end of that range. Within 1.5 eV of the Fermi level it is lowest (0.31) at +0.75 eV."]}, "run_times": {"this_property": ["Our DFT code, r²SCAN single point with density of states (10 atoms, 300 k-points, 1,944-point k-mesh for the density of states): 11 s on 16 vCPUs (AMD EPYC)."]}}